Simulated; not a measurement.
{"formula": "CuHfF6", "space_group": "I4/mmm", "property": "magnetic ground state among collinear orders", "method": {"name": "r²SCAN+U (U = 3 eV on Cu)", "program": "dft", "known_error": "It can choose the wrong order, or give one to a crystal that really has none, and on three antiferromagnets of divalent Cu in our tests, r²SCAN with a U made the strongest coupling 1.3 to 1.9 times the measured one. Its competing phases and elements may have used one too. Put on one zero, their energies agreed within 0.13 meV per atom in nine of ten, but about one magnetic run in fifty ended in another state."}, "notes": ["The moments are spins alone, and a site's is that within a sphere whose radius is about 0.4 of its atom's shortest bond.", "A label such as F1 counts that element's sites, in the structure's order.", "The values with spin–orbit coupling rest on a further run, with no atom moved and the spins started along c. All the others leave it out.", "In our tests on five chlorides and bromides, the gap in r²SCAN with a U was up to 1.5 eV too narrow. We have tested no fluoride, whose gap may be several eV too narrow.", "With a U, an order of the d orbitals can distort a crystal far more than it really does."], "caution": "Some of these results are doubtful; see the notes after them.", "values": {"magnetic_order": "antiferromagnetic", "kind_of_order_is_decided_in_this_method": true, "net_moment_μB_per_formula_unit": 0.0, "site_moments_μB": {"Cu": [0.85, -0.85], "F1": [0.04, -0.04]}, "with_spin_orbit": {"sizes_of_spin_moments_μB": {"Cu": 0.84}}, "without_it_on_the_same_k_points": {"sizes_of_spin_moments_μB": {"Cu": 0.85}}, "list_of_orders": [{"order": "the ground state's order (spins opposed in half of the Cu–Cu pairs at 5.63 Å and half at 5.73 Å)", "energy_meV_per_magnetic_atom": -1.3}, {"order": "spins opposed in all of the Cu–Cu pairs at 5.63 Å and none at 5.73 Å", "energy_meV_per_magnetic_atom": 0.0}, {"order": "spins opposed in half of the Cu–Cu pairs at 5.63 Å and all at 5.73 Å", "energy_meV_per_magnetic_atom": 0.0}, {"order": "parallel spins", "energy_meV_per_magnetic_atom": 0}]}, "structure": {"cell": {"a": 5.734, "c": 7.827}, "sites": [["Cu", "2a", 0, 0, 0], ["Hf", "2b", 0, 0, 0.5], ["F", "4e", 0, 0, 0.2423], ["F", "8h", 0.2546, 0.2546, 0]], "relaxed_in": "r²SCAN+U (U = 3 eV on Cu)", "starting_structure": "a calculated one from the Open Quantum Materials Database"}, "ground_state": {"method": "r²SCAN+U", "program": "dft", "energy_above_hull_meV_per_atom": 39}, "notes_on_the_results": {"notes": ["By their coarse meshes of k-points, the list's energies can be several meV off.", "The crystal's relaxation began in space group Fm-3m with 8 atoms in the primitive cell, and didn't keep that symmetry.", "Another structure of this formula, one built by analogy with a form of CuZrF₆, in space group P-1, lies 7 meV per atom below the crystal.", "Spins are opposed in half of the Cu–Cu pairs at 5.63 Å and in half at 5.73 Å. The spins form alternating (1 0 −1) layers, 4.6 Å apart. In the usual cubic axes of the undistorted crystal, they are (111) layers.", "This is the lowest state found from five collinear starts. The list's distances and energies, per Cu, are from rougher runs with fewer k-points, on the structure relaxed from parallel spins. With the full k-points, and relaxed only where that promised a gain, this state lies 1.3 meV per Cu below parallel spins. Relaxing this order promised next to no gain, so its structure is the one to which the parallel start relaxed. The list leaves out the state without moments, which lies at +1208.", "The electrons with a U may settle in several states, and this is the lowest that a search found in this cell. The orbitals with a U have less symmetry than the starting structure, and the atoms were free to follow. A run that starts from free atoms' orbitals, with high parallel spins, ends instead in a metal. That lies 77 meV per atom above the lowest state that a search of the orbitals finds, with both on a starting guess that a learned potential had relaxed and DFT hadn't."]}}